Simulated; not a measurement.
{"formula": "NaCaHgSb", "space_group": "F-43m", "property": "refractive index and optical absorption", "method": {"name": "r²SCAN+rVV10 by independent particles, moved to HSE06's gap, without excitons, local fields, phonons or spin–orbit coupling", "program": "dft", "known_error": "In our tests on 54 crystals with direct gaps over 1.2 eV, it missed the refractive index measured below the gap by 3% on average, while Abbe numbers were about a quarter too high, and absorption near the edge was often only half the measured."}, "notes": ["If p, d or f levels of Hg and Sb form a band edge, spin–orbit coupling mixes them, which can brighten a weak or forbidden transition, though not one that parity forbids.", "The remaining notes are on the crystal's structure and ground state.", "Without spin–orbit coupling, a narrow gap in r²SCAN+rVV10 of a compound of Sb, Te, Hg or Tl can be too wide as well as too narrow.", "With spin–orbit coupling a gap in r²SCAN+rVV10 is usually too narrow, so it needn't be nearer the real one than the gap without."], "caution": "Some of these results are doubtful; see the notes after them.", "values": {"refractive_index_at_long_wavelengths": 4.74, "electronic_permittivity": 22.5, "refractive_index_at_589_nm": 3.67, "abbe_number": null, "onset_of_direct_absorption_at_1_per_μm_eV": 0.9, "onset_above_band_gap_eV": 0.23, "onset_of_direct_absorption_at_10_per_μm_eV": 1.18, "direct_absorption_at_589_nm_per_μm": 92, "efficiency_of_an_ideal_solar_cell_0.5_μm_thick_by_direct_absorption_percent": 19.2}, "structure": {"cell": {"a": 7.511}, "sites": [["Na", "4a", 0, 0, 0], ["Ca", "4b", 0.5, 0.5, 0.5], ["Hg", "4c", 0.25, 0.25, 0.25], ["Sb", "4d", 0.75, 0.75, 0.75]], "relaxed_in": "r²SCAN+rVV10", "starting_structure": "a calculated one from the Open Quantum Materials Database"}, "ground_state": {"method": "r²SCAN+rVV10", "program": "dft", "energy_above_hull_meV_per_atom": 4, "magnetic_order": "none"}, "notes_on_the_results": {"notes": ["Every transition is moved down by 0.04 eV, which makes the least direct gap 0.67 eV, as in HSE06. That is also its band gap.", "The transition across r²SCAN+rVV10's least direct gap, at L, is weak: its Kane energy 2|p|²/m is 0.26 eV, as a mean over polarisations. The first transition at that point whose mean Kane energy is 1 eV or more lies 0.46 eV higher.", "Up to 8 eV, the mean ε₂, smoothed by 0.1 eV, has peaks of 41 at 1.5 eV, 6.7 at 4.2 eV and 3.6 at 6.5 eV.", "Light of 589 nm lies above the direct gap, so the index there is the real part of a complex one, which we haven't tested and which can change fast with the wavelength. The index doesn't rise from 656 nm to 486, where it is 4.66 and 1.98, so it has no Abbe number.", "Sunlight (AM1.5G) offers 61.1 mA/cm² above the band gap of 0.67 eV, of which a film 500 nm thick on a mirror, with no reflection at its front, absorbs 53.3. With only the radiative loss of a perfect absorber with that gap, a film's efficiency would be 19.2%.", "Spin–orbit coupling, which is left out, narrows the least direct gap by 0.24 eV, and may move the onsets by as much. A solar cell's efficiency could be far from this one.", "The onsets share the error of HSE06's gap. In our tests on 27 semiconductors to which it gave under 1 eV, HSE06 missed the measured gap by 0.2 eV on average."]}, "run_times": {"this_property": ["HSE06 single point with band energies (4 atoms, 5×5×5 k-mesh, bands at 4 k-points): 17 s on 16 vCPUs (Intel Xeon).", "r²SCAN+rVV10 single point with independent-particle optics (4 atoms, 7×7×7 k-mesh, 52 bands, k·p interpolation between the k-points): 26 s on 4 vCPUs (Intel Xeon).", "r²SCAN+rVV10 single point with independent-particle optics (4 atoms, 7×7×7 k-mesh, 1 k-point for the optics, 12 empty bands): 21 s on 4 vCPUs (Intel Xeon).", "Together these used 7.7 vCPU-minutes."]}}